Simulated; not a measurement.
{"formula": "InSn2Bi", "space_group": "P4/mmm", "property": "Mössbauer parameters", "of": {"nucleus": "119Sn"}, "method": {"name": "r²SCAN+rVV10", "program": "dft", "known_error": "In our tests its isomer shifts missed 27 measured ones by 0.12 mm/s on average, and its splittings were typically a quarter off, and too large for tin(II)."}, "notes": ["The parameters are for atoms at rest. Velocities are for the γ ray of 23.87 keV. The splitting has the sign of eQVzz, for the excited level's tabulated quadrupole moment Q of −132 mb (Stone, IAEA, INDC(NDS)-0833, 2021).", "The isomer shift is against CaSnO₃ or SnO₂, from the density at the nucleus by a straight line that is fitted to the measured shifts of 27 sites. How well it ranks similar crystals hasn't been tested.", "Spin–orbit coupling is left out, which can move the gradients at and beside In, Sn and Bi. In our tests it moved some heavy elements' by next to nothing, and Bi's in Bi₂Se₃ by over half."], "values": {"sites": {"Sn": {"isomer_shift_mm_per_s": 2.92, "quadrupole_splitting_mm_per_s": -0.12, "Vzz_1e21_V_per_m2": 1.47, "asymmetry": 0, "Vzz_axis": "along c (towards a neighbouring Sn)"}}}, "structure": {"cell": {"a": 4.039, "c": 6.791}, "sites": [["In", "1a", 0, 0, 0], ["Sn", "2h", 0.5, 0.5, 0.2417], ["Bi", "1b", 0, 0, 0.5]], "relaxed_in": "r²SCAN+rVV10", "starting_structure": "a calculated one from the Alexandria database"}, "ground_state": {"method": "r²SCAN+rVV10", "program": "dft", "energy_above_hull_meV_per_atom": 161, "magnetic_order": "none"}, "notes_on_the_results": {"notes": ["At Sn, a coarser mesh of k-points changes the quadrupole splitting by 0.01 mm/s.", "By Löwdin's projections, Sn's valence shell holds 1.68 s and 2.27 p electrons, of which the p orbital along the axis of Vzz holds 0.75 electrons, and the two across it 0.76 each on average. These counts move charge from anions to cations, so they compare only between sites with like neighbours, and to about 0.03 electron. In our tests an imbalance of under 0.2 electron followed the gradient poorly. In a few test crystals an s electron was worth about +3.6 mm/s of shift, and a p electron −0.4."]}, "run_times": {"this_property": ["r²SCAN+rVV10 single point with electric field gradients, 2 runs (4 atoms): 9 s (3,584 k-points) and 20 s (8,800 k-points) on 16 vCPUs (AMD EPYC).", "r²SCAN+rVV10 single point (4 atoms, 1,960 k-points): 25 s on 4 vCPUs (AMD EPYC).", "Together these used 9.4 vCPU-minutes."]}}